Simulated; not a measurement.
{"formula": "NiAuS2", "space_group": "P6_3/mmc", "property": "Mössbauer parameters", "of": {"nucleus": "197Au"}, "method": {"name": "r²SCAN", "program": "dft", "known_error": "Those of linear gold(I) were 11 to 38% too small, and those of square-planar gold(III) up to 1.9 mm/s off, most of all where the measured one is near zero. These runs use the DFT code's usual PAW data, as the ground state did."}, "notes": ["The hyperfine field rests on the calculated magnetic order, leaves out its orbital and dipolar parts, which can be as large, and isn't given as a value. It has hardly been tested at this nucleus, and may be several times off.", "Spin–orbit coupling is left out, which can move the gradients at and beside Au. In our tests it moved some heavy elements' by next to nothing, and Bi's in Bi₂Se₃ by over half.", "The gradients are those of the magnetic state, whose order, uneven filling of the orbitals or slight distortion can give a site a gradient or an asymmetry that the structure's symmetry forbids.", "The remaining notes are on the crystal's structure and ground state.", "Without a U, r²SCAN can turn an insulating sulfide or selenide with moments into a metal, as r²SCAN did GaV₄S₈ in our tests, though most such metals had no gap in HSE06 either.", "r²SCAN can give a metal moments that are too large, or that the real one lacks, and can choose the wrong order."], "caution": "The crystal's structure or ground state is in some doubt; see the notes after the results.", "values": {"sites": {"Au": {"isomer_shift_mm_per_s": null, "quadrupole_splitting_mm_per_s": -4.78, "Vzz_1e21_V_per_m2": -45.1, "asymmetry": 0, "Vzz_axis": "along c (towards a neighbouring S)", "contact_hyperfine_field_T": null}}}, "structure": {"cell": {"a": 3.407, "c": 13.977}, "sites": [["Ni", "2a", 0, 0, 0], ["Au", "2c", "1/3", "2/3", 0.25], ["S", "4f", "1/3", "2/3", 0.0856]], "relaxed_in": "r²SCAN", "starting_structure": "a calculated one from the Alexandria database"}, "ground_state": {"method": "r²SCAN", "program": "dft", "energy_above_hull_meV_per_atom": 0, "magnetic_order": "antiferromagnetic"}, "notes_on_the_results": {"notes": ["The parameters are for atoms at rest. Velocities are for the γ ray of 77.3 keV. The splitting has the sign of eQVzz, for the ground level's tabulated quadrupole moment Q of +547 mb (Stone, IAEA, INDC(NDS)-0833, 2021).", "At Au the isomer shift comes out as +2.37 mm/s.", "At Au the calculation gives a contact hyperfine field of zero.", "By Löwdin's projections in the DFT code, Au's d orbitals hold 9.64 electrons, and dxy + dx²−y² − (dxz + dyz)/2 − dz² is +0.27, with z along the axis of Vzz. These counts move charge from anions to cations, so they compare only between sites with like neighbours, and to about 0.03 electron. A positive imbalance makes Vzz more positive, but uneven p orbitals, which aren't counted, often outweigh it.", "The isomer shift is against a source in Pt, from the density at the nucleus by a straight line that is fitted to the measured shifts of 12 sites. It misses those by nearly a fifth of their range, so the shift isn't given as a value.", "The remaining notes are on the crystal's structure and ground state.", "The Ni ions lie on a symmetry axis and, by a rough count from the net moment, may have their d level partly filled, and no run started from a Jahn–Teller distortion that alternates from ion to ion. So r²SCAN could have missed a gap that needs such a distortion, or an order of the orbitals or charges."]}, "run_times": {"this_property": ["r²SCAN single point with electric field gradients, 3 runs (8 atoms, 3,456 k-points, spin-polarised): 2.5 to 7.5 min each on 4 vCPUs (Intel Xeon), summing to 13 min.", "r²SCAN search for the lowest filling of the orbitals with electric field gradients (8 atoms, 3,456 k-points, spin-polarised): 3.6 min on 4 vCPUs (Intel Xeon).", "r²SCAN single point with electric field gradients on a coarser k-mesh as a check, 3 runs (8 atoms, 1,805 k-points, spin-polarised): 1.8 to 2.7 min each on 4 vCPUs (Intel Xeon), summing to 6.5 min.", "r²SCAN search for the lowest filling of the orbitals with electric field gradients on a coarser k-mesh as a check (8 atoms, 1,805 k-points, spin-polarised): 2.3 min on 4 vCPUs (Intel Xeon).", "r²SCAN single point (8 atoms, 900 k-points, spin-polarised): 51 s on 16 vCPUs (Intel Xeon).", "Together these used 1.9 vCPU-hours."]}}